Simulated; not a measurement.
{"formula": "Si3N4", "space_group": "Fd-3m", "property": "sound speeds, the Debye temperature, and rough estimates of the thermal conductivity", "method": {"name": "Christoffel's equation for sound, starting from the crystal as relaxed in revPBE+D3", "program": "dft", "run_in": "revPBE+D3", "by_quantity": ["Debye temperature, longitudinal speed of sound, transverse speed of sound: revPBE+D3, from the elastic constants"], "in_general": "The elastic constants, from strained cells in the ground state's own method, give the speeds and the Debye temperature. Cahill's model gives the conductivity of a glass, and Slack's formula a rough one for the crystal, with no scattering calculated and the anharmonicity guessed from Poisson's ratio. In our test on 51 measured crystals, with r²SCAN's elastic constants, Slack's was typically off by a factor of 2.6, either way. The ground state's own program gives the stresses. Our own scripts fit the elastic constants to them, and apply the published formulas."}, "values": {"longitudinal_sound_speed_of_a_polycrystal_in_km/s": 12.74, "shear_sound_speed_of_a_polycrystal_in_km/s": 8.02, "Debye_mean_of_the_sound_speeds_in_km/s": 8.73, "highest_sound_speed_in_any_direction_in_km/s": 13.74, "lowest_sound_speed_in_any_direction_in_km/s": 6.56, "acoustic_impedance_of_a_polycrystal_in_MRayl": 51.8, "Debye_temperature_from_the_elastic_constants_in_K": 1290, "least_lattice_thermal_conductivity_at_300_K_by_Cahill's_model_in_W/(m_K)": 1.84, "lattice_thermal_conductivity_at_300_K_by_Slack's_formula_in_W/(m_K)": 117.9}, "structure": {"origin_choice": 2, "cell": {"a": 7.71}, "sites": [["Si", "8a", 0.125, 0.125, 0.125], ["Si", "16d", 0.5, 0.5, 0.5], ["N", "32e", 0.2572, 0.2572, 0.2572]], "relaxed_in": "revPBE+D3", "starting_structure": "a calculated one from the Open Quantum Materials Database"}, "notes_on_the_results": {"notes": ["Sound, from the elastic constants by the DFT code's revPBE+D3: in a polycrystal 12.74 km/s lengthwise and 8.02 in shear, from a bulk modulus of 312 GPa, a shear modulus of 261 GPa and a density of 4.07 g/cm³. Its acoustic impedance is 51.8 MRayl.", "The three waves' speeds in km/s are 11.57, 9.17 and 9.17 along a. Over all directions they range from 6.56 to 13.74.", "Debye temperature: 1290 K, from a mean speed of 8.73 km/s, which is over the single crystal's directions and weights the slowest waves most.", "Cahill's model gives 1.84 W/(m K) at 300 K for the conductivity that its lattice would have as a glass, which is roughly the least that it could have.", "Slack's formula gives 120 W/(m K) at 300 K, for 14 atoms in the primitive cell and a Grüneisen parameter of 1.19, which is only guessed from Poisson's ratio, 0.17. No scattering of phonons was calculated."]}, "run_times": {"this_calculation": ["revPBE+D3 relaxation in a fixed cell for the elastic constants, 2 runs (14 atoms, 6×6×6 k-mesh): 9 s (3 steps) and 10 s (4 steps) on 4 vCPUs (AMD EPYC)."]}}